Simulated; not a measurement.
{"series": "Ions by the loss of Me from MMe3(py), in the gas", "what_changes": "the central atom, M", "about": "These values are gathered from the members' own records, and the series may have further members that aren't given here. A pair of members is compared in the methods that have both. The methods disagree on it if two put it in opposite orders, each by more than any stated margin, and it's otherwise too close to tell if one is within that margin. Signs are counted likewise. A percentage is null where the mean size is within the margin. Agreement between methods doesn't show that they're right.", "quantities": [{"quantity": "the threshold at 0 K of dissociative attachment, with the electron on what is lost, in eV", "methods_and_checks": ["A threshold is the least energy that an electron has to bring for the parts at rest, with no barrier or resonance calculated, and a negative one means that the step gives out energy. Single points in PySCF, in a triple-zeta basis with diffuse functions (quadruple zeta for CCSD(T)), on ωB97X-D3(BJ) structures, with a shared spin–orbit shift and, unless the value is vertical, zero-point energy. A member may never have been made. Each ion has the lowest form that any start reached. Other isomers weren't searched for, and may lie lower. Thresholds of attachment aren't checked against measurements."], "members": [{"member": "e⁻ + AlMe3(py) → AlMe2(py) + CH3⁻", "ωB97M-V": 3.08, "PBE0-D3(BJ)": 3.04, "r²SCAN-D4": 2.95, "B2GP-PLYP-D3(BJ)": 3.22, "CCSD(T)": 3.1}, {"member": "e⁻ + GaMe3(py) → GaMe2(py) + CH3⁻", "ωB97M-V": 3.04, "PBE0-D3(BJ)": 2.95, "r²SCAN-D4": 2.86, "B2GP-PLYP-D3(BJ)": 3.17}, {"member": "e⁻ + InMe3(py) → InMe2(py) + CH3⁻", "ωB97M-V": 2.8, "PBE0-D3(BJ)": 2.78, "r²SCAN-D4": 2.63, "B2GP-PLYP-D3(BJ)": 2.82}], "agreement": {"margin": 0.05, "all methods": {"on_each_member's_sign": {"agree": 3, "disagree": 0}, "on_each_pair's_order": {"agree": 2, "disagree": 0, "too_close_to_tell": 1}}, "PBE0-D3(BJ) against ωB97M-V": {"on_each_member's_sign": {"agree": 3, "disagree": 0}, "on_each_pair's_order": {"agree": 2, "disagree": 0, "too_close_to_tell": 1}, "mean_difference": -0.05, "mean_absolute_difference_as_percent_of_the_mean_size": 1.7, "mean_absolute_difference_in_changes_between_members_as_percent_of_their_mean_size": 25.0}, "r²SCAN-D4 against ωB97M-V": {"on_each_member's_sign": {"agree": 3, "disagree": 0}, "on_each_pair's_order": {"agree": 2, "disagree": 0, "too_close_to_tell": 1}, "mean_difference": -0.16, "mean_absolute_difference_as_percent_of_the_mean_size": 5.4, "mean_absolute_difference_in_changes_between_members_as_percent_of_their_mean_size": 17.9}, "B2GP-PLYP-D3(BJ) against ωB97M-V": {"on_each_member's_sign": {"agree": 3, "disagree": 0}, "on_each_pair's_order": {"agree": 2, "disagree": 0, "too_close_to_tell": 1}, "mean_difference": 0.0967, "mean_absolute_difference_as_percent_of_the_mean_size": 3.3, "mean_absolute_difference_in_changes_between_members_as_percent_of_their_mean_size": 42.9}}}, {"quantity": "the threshold at 0 K of dissociative ionisation, in eV", "methods_and_checks": ["A threshold is the least energy that an electron has to bring for the parts at rest, with no barrier or resonance calculated, and a negative one means that the step gives out energy. Single points in PySCF, in a triple-zeta basis with diffuse functions (quadruple zeta for CCSD(T)), on ωB97X-D3(BJ) structures, with a shared spin–orbit shift and, unless the value is vertical, zero-point energy. A member may never have been made. Each ion has the lowest form that any start reached. Other isomers weren't searched for, and may lie lower. The check that follows covers only the members that are marked as within it. On 16 measured thresholds of dissociative ionisation (of halomethanes, three hydrides and three carbonyls), ωB97M-V is off by a mean of 0.25 eV (2.1%), which passes the limit of 3% that was set beforehand, as do its trends."], "members": [{"member": "e⁻ + AlMe3(py) → AlMe2(py)⁺ + CH3 + 2 e⁻", "ωB97M-V": 8.03, "PBE0-D3(BJ)": 7.96, "r²SCAN-D4": 7.89, "B2GP-PLYP-D3(BJ)": 7.94, "CCSD(T)": 8.09}, {"member": "e⁻ + GaMe3(py) → GaMe2(py)⁺ + CH3 + 2 e⁻", "ωB97M-V": 7.81, "PBE0-D3(BJ)": 7.71, "r²SCAN-D4": 7.65, "B2GP-PLYP-D3(BJ)": 7.73}, {"member": "e⁻ + InMe3(py) → InMe2(py)⁺ + CH3 + 2 e⁻", "ωB97M-V": 7.56, "PBE0-D3(BJ)": 7.41, "r²SCAN-D4": 7.33, "B2GP-PLYP-D3(BJ)": 7.43}], "agreement": {"margin": 0.05, "all methods": {"on_each_member's_sign": {"agree": 3, "disagree": 0}, "on_each_pair's_order": {"agree": 3, "disagree": 0}}, "PBE0-D3(BJ) against ωB97M-V": {"on_each_member's_sign": {"agree": 3, "disagree": 0}, "on_each_pair's_order": {"agree": 3, "disagree": 0}, "mean_difference": -0.107, "mean_absolute_difference_as_percent_of_the_mean_size": 1.4, "mean_absolute_difference_in_changes_between_members_as_percent_of_their_mean_size": 17.0}, "r²SCAN-D4 against ωB97M-V": {"on_each_member's_sign": {"agree": 3, "disagree": 0}, "on_each_pair's_order": {"agree": 3, "disagree": 0}, "mean_difference": -0.177, "mean_absolute_difference_as_percent_of_the_mean_size": 2.3, "mean_absolute_difference_in_changes_between_members_as_percent_of_their_mean_size": 19.1}, "B2GP-PLYP-D3(BJ) against ωB97M-V": {"on_each_member's_sign": {"agree": 3, "disagree": 0}, "on_each_pair's_order": {"agree": 3, "disagree": 0}, "mean_difference": -0.1, "mean_absolute_difference_as_percent_of_the_mean_size": 1.3, "mean_absolute_difference_in_changes_between_members_as_percent_of_their_mean_size": 10.6}}}, {"quantity": "the threshold at 0 K of dissociative attachment, with the electron on what remains, in eV", "methods_and_checks": ["A threshold is the least energy that an electron has to bring for the parts at rest, with no barrier or resonance calculated, and a negative one means that the step gives out energy. Single points in PySCF, in a triple-zeta basis with diffuse functions (quadruple zeta for CCSD(T)), on ωB97X-D3(BJ) structures, with a shared spin–orbit shift and, unless the value is vertical, zero-point energy. A member may never have been made. Each ion has the lowest form that any start reached. Other isomers weren't searched for, and may lie lower. Thresholds of attachment aren't checked against measurements."], "members": [{"member": "e⁻ + AlMe3(py) → AlMe2(py)⁻ + CH3", "note": "The triplet of AlMe2(py)⁻ lies too close to its singlet to be sure of its spin. In ωB97M-V, AlMe2(py)⁻ is a mixture of spins (⟨S²⟩ is 0.92, against 0.00 for a pure singlet), and no energy is corrected for that.", "ωB97M-V": 2.91, "PBE0-D3(BJ)": 2.55, "r²SCAN-D4": 2.35, "B2GP-PLYP-D3(BJ)": 2.83, "CCSD(T)": 2.75}, {"member": "e⁻ + GaMe3(py) → GaMe2(py)⁻ + CH3", "note": "The triplet of GaMe2(py)⁻ lies too close to its singlet to be sure of its spin. In ωB97M-V, GaMe2(py)⁻ is a mixture of spins (⟨S²⟩ is 0.90, against 0.00 for a pure singlet), and no energy is corrected for that.", "ωB97M-V": 2.7, "PBE0-D3(BJ)": 2.46, "r²SCAN-D4": 2.22, "B2GP-PLYP-D3(BJ)": 2.72}, {"member": "e⁻ + InMe3(py) → InMe2(py)⁻ (as loosely held pieces) + CH3", "note": "InMe2(py)⁻ has 1 stretched or broken In–N bond (6.82 Å). Without the long bond, its pieces are C2H6In (Hirshfeld charge -0.90) and C5H5N (Hirshfeld charge -0.10). So this value isn't comparable with an intact ion's.", "ωB97M-V": 1.93, "PBE0-D3(BJ)": 1.82, "r²SCAN-D4": 1.68, "B2GP-PLYP-D3(BJ)": 1.87}], "agreement": {"margin": 0.05, "all methods": {"on_each_member's_sign": {"agree": 3, "disagree": 0}, "on_each_pair's_order": {"agree": 3, "disagree": 0}}, "PBE0-D3(BJ) against ωB97M-V": {"on_each_member's_sign": {"agree": 3, "disagree": 0}, "on_each_pair's_order": {"agree": 3, "disagree": 0}, "mean_difference": -0.237, "mean_absolute_difference_as_percent_of_the_mean_size": 9.4, "mean_absolute_difference_in_changes_between_members_as_percent_of_their_mean_size": 25.5}, "r²SCAN-D4 against ωB97M-V": {"on_each_member's_sign": {"agree": 3, "disagree": 0}, "on_each_pair's_order": {"agree": 3, "disagree": 0}, "mean_difference": -0.43, "mean_absolute_difference_as_percent_of_the_mean_size": 17.1, "mean_absolute_difference_in_changes_between_members_as_percent_of_their_mean_size": 31.6}, "B2GP-PLYP-D3(BJ) against ωB97M-V": {"on_each_member's_sign": {"agree": 3, "disagree": 0}, "on_each_pair's_order": {"agree": 3, "disagree": 0}, "mean_difference": -0.04, "mean_absolute_difference_as_percent_of_the_mean_size": 2.1, "mean_absolute_difference_in_changes_between_members_as_percent_of_their_mean_size": 10.2}}}]}